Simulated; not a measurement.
{"formula": "In2O3", "space_group": "Ia-3", "property": "the electronic and static permittivities, Born charges and optical vibrations at Γ", "method": {"name": "the dielectric response, starting from the crystal as relaxed in PBEsol", "program": "our DFT code", "run_in": "PBEsol", "as_run": ["Our DFT code calculated the response to a field and the vibrations at Γ by perturbation theory in PBEsol, for the relaxed crystal. The k-mesh may be coarse for the vibrations. It wasn't refined further, since a small error in their forces would change the static permittivity by under 4%."], "by_quantity": ["birefringence: PBEsol, of the electrons alone, at long wavelengths; in size", "refractive index: PBEsol, of the electrons alone, at long wavelengths"], "in_general": "Perturbation theory gives the electronic permittivity and, except in most magnets, the Born charges. Where it can't take the ground state's functional, another stands in. Harmonic vibrations give the ions' part. Against measurements, r²SCAN's electronic permittivity was typically 5% off (HSE06's 2%), at worst 31% high or 66% low, and the top frequency 3%. Across 120 crystals, r²SCAN's static permittivity was typically 4% off below 20, and 21% above. Our DFT code gives the electrons' response and force constants. A repeat uses VASP. Our own scripts take slopes where runs give only forces or Berry phases, impose symmetry and sum rules, find the modes, and apply Gonze and Lee's formulas.", "caveats": ["In our tests r²SCAN's ε∞ was 7% above measurement in GaAs, but 29% in Cu₂O, whose band edge has d states."]}, "caution": "Some of these results are doubtful; see the notes after them.", "structure": {"cell": {"a": 10.162}, "sites": [["In", "8a", 0, 0, 0], ["In", "24d", 0.284, 0, 0.25], ["O", "48e", 0.0955, 0.14, 0.6321]], "relaxed_in": "PBEsol", "starting_structure": "a measured one from the Crystallography Open Database"}, "values": {"electronic_permittivity": 4.92, "static_permittivity": 11.3, "refractive_index": 2.218, "birefringence": 0, "lowest_optical_vibration_at_Γ_in_cm⁻¹": 95, "highest_vibration_at_Γ_without_the_longitudinal_shift_in_cm⁻¹": 598, "highest_vibration_at_Γ_with_the_longitudinal_shift_in_cm⁻¹": 598}, "notes_on_the_results": {"notes": ["Our DFT code calculated the response to a field and the vibrations at Γ by perturbation theory in PBEsol, for the relaxed crystal. The k-mesh may be coarse for the vibrations. It wasn't refined further, since a small error in their forces would change the static permittivity by under 4%.", "Electronic permittivity ε∞, with the ions held: 4.92. Well below the gap and above the vibrations, the mean gives a refractive index of 2.218. In PBEsol, whose gaps are usually too narrow, the least direct gap is only 1.04 eV, so the index and the figures that follow from it may be too large. In our tests r²SCAN's ε∞ was 7% above measurement in GaAs, but 29% in Cu₂O, whose band edge has d states.", "Born charges in e, as means over directions: In1 +3.24 (principal values +2.58, +3.57 and +3.57), In2 +3.25 (principal values +2.99, +3.19 and +3.58), O −2.17 (principal values −2.50, −2.03 and −1.97).", "Static permittivity, with the ions free and the cell held: 11.3. Of the 6.42 that the ions add to the mean, 2.75 comes from the vibration at 349 cm⁻¹ (kinetic energy 90% O and 10% In), 1.48 from that at 319 cm⁻¹ (87% O and 13% In) and 1.23 from that at 393 cm⁻¹ (92% O). The lowest vibration that adds 0.1 or more is at 207 cm⁻¹ (93% In), and adds 0.17. The polar vibrations' mean frequency, weighted by what each adds and taken over inverse squares, is 341 cm⁻¹.", "Optical vibrations at Γ, without the longitudinal shift, run from 95 to 598 cm⁻¹, and number 117. The lowest one's kinetic energy is 95% In, and the highest one's 97% O. With the field that a long polar wave brings, the polar vibrations reach 590 cm⁻¹ at most, so the highest frequency is still the 598 of one that isn't polar."], "on_the_method": {"caveats": ["In PBEsol, whose gaps are usually too narrow, the least direct gap is only 1.04 eV, so the index and the figures that follow from it may be too large."]}}, "run_times": {"this_calculation": ["Our DFT code, PBEsol DFPT Γ-point phonons, permittivity and Born charges with their ground state (40 atoms, 4×4×4 k-mesh, 6×6×6 k-mesh for the field's response in a reduced basis): 14 min on 16 vCPUs (AMD EPYC)."]}}